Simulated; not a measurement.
{"formula": "BaPdTeO6", "space_group": "P312", "property": "refractive index and optical absorption", "method": {"name": "r²SCAN by independent particles, moved to HSE06's gap, without excitons, local fields, phonons or spin–orbit coupling", "program": "dft", "known_error": "In our tests on 54 crystals with direct gaps over 1.2 eV, it missed the refractive index measured below the gap by 3% on average, while Abbe numbers were about a quarter too high, and absorption near the edge was often only half the measured."}, "notes": ["If p, d or f levels of Te form a band edge, spin–orbit coupling mixes them, which can brighten a weak or forbidden transition, though not one that parity forbids, and can shrink the spread between polarisations.", "If this gap lies between the filled and the empty d levels of Pd, excitations within that shell can absorb light far below it.", "The onsets share the error of HSE06's gap. We have no test on such crystals, and in our tests on nine compounds of Pd, Pt or Ir without moments, none an oxide, fluoride or chloride, HSE06 missed the measured gap by 0.3 eV on average, either way.", "Coordinates of k are in the reciprocal axes of the conventional cell.", "The remaining notes are on the crystal's structure and ground state.", "In our tests on compounds of Rh, Ir, Pd, Pt or Au with oxygen or a halogen, the gap in r²SCAN was typically 30 to 50% narrower than HSE06's, which may itself be too wide."], "values": {"refractive_index_at_long_wavelengths": 2.09, "electronic_permittivity": 4.35, "refractive_index_at_589_nm": 2.18, "refractive_index_at_589_nm_by_polarisation": {"across c": 2.25, "along c": 2.03}, "birefringence_at_long_wavelengths": 0.176, "birefringence_at_589_nm": 0.22, "abbe_number": 15, "onset_of_direct_absorption_at_1_per_μm_eV": 3.41, "onset_above_band_gap_eV": 0.09, "onset_of_direct_absorption_at_10_per_μm_eV": 3.7, "direct_absorption_at_589_nm_per_μm": 0, "efficiency_of_an_ideal_solar_cell_0.5_μm_thick_by_direct_absorption_percent": 1.7}, "structure": {"cell": {"a": 5.22, "c": 5.841}, "sites": [["Ba", "1a", 0, 0, 0], ["Pd", "1d", "1/3", "2/3", 0.5], ["Te", "1f", "2/3", "1/3", 0.5], ["O", "6l", 0.3798, 0.0095, 0.6873]], "relaxed_in": "r²SCAN", "starting_structure": "a calculated one from the Alexandria database"}, "ground_state": {"method": "r²SCAN", "program": "dft", "energy_above_hull_meV_per_atom": 0, "magnetic_order": "none"}, "notes_on_the_results": {"notes": ["Every transition is moved up by 1.31 eV, which makes the least direct gap 3.32 eV, as in HSE06. That is also its band gap.", "The transition across r²SCAN's least direct gap, at a point near k = (0.66, −0.33, 0.01), is weak: its Kane energy 2|p|²/m is 0.06 eV, as a mean over polarisations (0.00 across c and 0.18 along c). The first transition at that point whose mean Kane energy is 1 eV or more lies 1.33 eV higher.", "Some polarisation reaches 1 per μm at 3.33 eV, and at 3.52 eV all of them do, a spread of 0.18 eV. By axis, it is first reached at 3.52 eV across c and 3.33 eV along c.", "Up to 10 eV, the mean ε₂, smoothed, has 5 peaks, of which the lowest in energy and the most prominent are 3.8 at 4.1 eV, 6.4 at 5.0 eV, 5.0 at 6.0 eV and 5.3 at 6.4 eV."]}, "run_times": {"this_property": ["HSE06 single point with band energies (9 atoms, 81 k-points, bands at 4 k-points): 22 s on 16 vCPUs (AMD EPYC).", "r²SCAN single point with independent-particle optics, 2 runs (9 atoms, 150 k-points): 10 s (1 k-point for the optics, 24 empty bands) and 8.1 min (40 empty bands) on 4 vCPUs (AMD EPYC).", "Together these used 39 vCPU-minutes."]}}